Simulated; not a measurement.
{"film": "amorphous In₂O₃", "defect": "an oxygen vacancy", "series": "Oxygen vacancies in amorphous In₂O₃, from site to site", "method": "Plane-wave PAW DFT in our DFT code, at the one k-point (¼, ¼, ¼) and at the film's own fixed lattice. r²SCAN found the structures, with the middle of a smooth cutoff at 330 eV in the searches and then at 540 eV. HSE06, DD-PBE0 and HISS are single points at those structures, at 510 eV. DD-PBE0 has 1/ε∞ = 0.243 of exact exchange, by the film's calculated ε∞, and HISS is a double range-separated hybrid. An even number of electrons was relaxed without spin, and then tested for a lower magnetic state in r²SCAN, but in the hybrids only at saddles with a narrow gap. \"HSE06, relaxed\" is no single point, but has each structure converged again in HSE06. At each charge DFT relaxed starting structures about the site, and for a full shell that stayed there a learned potential proposed more. The lowest form at the site was taken, which needn't be the lowest in the cell. Where hops were searched, it then settled, step by step, into any lower minimum that it reaches with its electrons kept, either over less than 0.2 eV or, if that minimum is no hop away, by a way no higher than its lowest hop. Values are for the settled form unless they say otherwise. A vacancy lies at that O site of the perfect film which is left over when all O are matched to those by the least movement, so it can move while trapped electrons stay on some of the same metals. An ionised one often settles at another site, and its main level then includes that move. Annealing, which wasn't done, would let an ionised one find lower sites and the glass close up further about it, and so raise its levels. A formation energy has the Fermi level at the conduction edge, counts O from ½O₂ and H from ½H₂ at rest, and has Kumagai and Oba's correction for a charge's images. A level (q/q′) is the Fermi level at which those charges tie. Levels are counted from the same method's conduction edge in the perfect cell, with its atoms at rest, so a negative one is in the gap and a positive one in the band. That edge is at Γ, from a 2×2×2 mesh. Electrons that spread over more than a quarter of the atoms are the band's, and give no value. Atoms' shares and charges, lengths and harmonic wavenumbers are r²SCAN's. A free energy adds the ideal gas and three modes for each atom that comes or goes, and no other change in the film's vibrations or edges. To see whether the glass itself had relaxed, each full shell's form was undone, with any missing O put back in the best of up to 25 holes. A form one hop away wasn't, and may include such a gain. It's the end of one of the lowest few hops, and others may end lower. In, Ga and Zn count as bonded to O within 2.65, 2.35 and 2.5 Å, and to H within 2.45, 2.2 and 2.25. A bond to O is broken or made if it passes that by 0.15 Å on both sides. Coordinates are in Å from the O, the vacant site, the H or the middle of two H.", "film's_making": "The film is modelled by 7 cubic, periodic and stoichiometric cells of 180 atoms, with no surface and no hydrogen of their own. A learned potential cooled each from a melt, at 30 K/ps from 1,900 to 700 K, at no pressure. Most compositions were cooled more slowly, but those like this one then tend to crystallise. 5 more of this film's cells were dropped for beginning to crystallise. r²SCAN relaxed the cells to zero pressure, though a cube keeps a shear stress of about 1 GPa, and aged them: it put a vacancy (neutral, and +2) or a proton at each O, or a hydride beside each metal atom, relaxed, undid that and relaxed again, and kept any form that was over 0.04 eV lower with no O–O or metal–metal bond. A wider search can still find lower ones. A sputtered or ALD film isn't made so, and its structure may differ.", "known_errors": "At 34 sites r²SCAN's search was repeated with twice the effort and another seed. Of their 60 forms, 49 kept their energy within 0.05 eV. Seven came out lower, by up to 0.4 eV (about 30% of r²SCAN's gap), and four higher, by up to 0.75. Forms in five compositions were relaxed again in cells eight times as large, in r²SCAN at the lower cutoff and with no new search. Some bare vacancies then gave their electrons to the band, and fell by 0.4 to 1.5 eV (30% of r²SCAN's gap or more), so the small cell can hold forms that a film wouldn't. They were all three neutral ones whose filled level lay within 0.3 eV of the conduction edge, three of 13 from there to 0.7, and seven of nine at +1 within 0.6, but none of 13 deeper forms. With electrons kept at the defect, 39 levels moved by 0.05 eV (root mean square; 4% of that gap), and 81 formation energies by 0.06, but 20 others, in which more than five atoms move over 0.5 Å, by 0.18 (15%). At the same structures, 16 r²SCAN levels differed in VASP by 0.04 eV, and 40 formation energies by 0.07 (root mean squares; 3 and 5% of the gap). From each method's conduction edge, 29 levels lay on average 0.57 eV higher in r²SCAN than in the RPA with G₀W₀'s edge, and 0.40 higher in HSE06 (19 and 14% of G₀W₀'s gap). DD-PBE0's and HISS's differed from the RPA's by 2 and 5% of it (root mean squares), though their gaps are 17% wider. Where the ionised vacancy barely stays at its site, how far it settles depends on the search. ", "lab_check": "We found no measured thermodynamic level or formation energy of this defect in an amorphous film, so those and their trends with composition are unchecked. In crystalline ZnO, each method makes the vacancy deep, with no stable +1 charge, as is observed. Its filled level's depth there was 32% (1.0 eV) less than its absorption peak's energy in HSE06, which misses our bar of 0.8 eV, and 9 to 11% less in DD-PBE0 and HISS. With no bar set, 53 neutral vacancies' filled levels in amorphous InGaZnO₄ were compared with the mean optical depths of states in two sorts of transistor, which were put down to vacancies only by comparison with DFT. On average HSE06's were 17 and 31% too shallow, DD-PBE0's 36 and 13% too deep, and HISS's within 15%. HSE06's gap of amorphous InGaZnO₄ is 21% under measured ones, and DD-PBE0's and HISS's are 8 to 9% over.", "cell": {"atoms": "In72 O108", "side_Å": 13.46, "film's_density_g/cm³": 6.77}, "site": "cell 3, site 100 (In3), an O that was chosen at random, apart from its cell's others", "that_O_in_the_perfect_film": {"its_metals_(and_how_many_O_each_has)": "In at 2.09 Å (5 O), In at 2.10 Å (4 O), In at 2.17 Å (6 O)", "Bader_charge_e": -1.25, "electron's_potential_energy_over_the_mean_at_O_eV": 0.2, "atoms_within_3.5_Å_xyz": "O 0.00 0.00 0.00; In -0.03 -1.24 1.68; In 1.73 0.83 -0.85; In -1.11 1.86 0.02; O 0.64 2.64 -0.98; O -2.03 -1.89 1.25; O -0.39 2.30 1.95; O 1.89 -2.15 1.05; O 2.70 1.03 1.05; O 1.88 -1.63 -2.12; O -2.33 1.48 -1.78; O -3.06 1.21 0.77"}, "cell's_gap_eV": {"r²SCAN": 0.95, "HSE06": 1.92, "DD-PBE0": 2.54, "HISS": 2.86, "HSE06, relaxed": 2.01}, "calculated_static_permittivity_in_the_correction": 15.9, "charges": [{"charge": "+2", "starting_structures": "25, of which 2 went to another place or bonding", "film's_change": {"furthest_move": "O by 1.08 Å", "move_over_0.5_Å": "5 O and 4 In", "bonds_broken": "3 In–O", "bonds_made": "4 In–O"}, "atoms_within_3.5_Å_xyz": "In -1.26 2.08 -0.03; In -0.02 -1.64 2.05; In 2.26 1.37 -0.83; O 0.63 2.60 -0.91; O 1.74 -2.08 1.02; O -0.47 2.21 1.88; O -1.93 -1.92 1.32; O 2.61 1.01 1.17; O -2.18 1.38 -1.75; O 1.90 -1.63 -2.12; O -3.22 1.16 0.70", "formation_energy_eV": {"r²SCAN": 2.62, "HSE06": 2.59, "DD-PBE0": 3.15, "HISS": 3.57, "HSE06, relaxed": 2.64}, "of_which_the_images'_correction_in_r²SCAN_eV": 0.29, "a_lower_form_one_hop_away": {"hop": "the vacancy moves", "barrier_in_r²SCAN_eV": 0.55, "formation_energy_eV": {"r²SCAN": 1.73, "HSE06": 1.82, "DD-PBE0": 2.38, "HISS": 2.86, "HSE06, relaxed": 1.86}}}, {"charge": "+1", "starting_structures": "5, of which 5 gave electrons to the conduction band", "no_form": "r²SCAN found none here, and the hybrids weren't tried."}, {"charge": "0", "starting_structures": "61, of which 47 gave electrons to the conduction band and 7 went to another place or bonding", "trapped_electrons": {"of_the_highest_filled_level": "In with 4 O has 18% (and gains 0.52 e), In with 4 O has 17% (and gains 0.52 e)", "closest_of_those_metals": "In–In at 3.11 Å, against 3.68 in the perfect film"}, "film's_change": {"furthest_move": "In by 0.66 Å", "move_over_0.5_Å": "1 In", "bonds_broken": "1 In–O", "bonds_made": "1 In–O"}, "atoms_within_3.5_Å_xyz": "In -0.96 1.38 0.12; In -0.10 -1.17 1.68; In 2.15 1.32 -0.81; O 0.58 2.65 -0.84; O 1.83 -2.14 1.02; O -0.47 2.28 1.96; O -2.08 -1.91 1.24; O -2.19 1.35 -1.70; O 2.68 1.02 1.17; O -3.06 1.12 0.79; O 1.91 -1.75 -2.19", "trapped_electrons'_Kohn–Sham_level_eV": {"r²SCAN": -0.21, "HSE06": -0.6, "DD-PBE0": -1.18, "HISS": -0.99, "HSE06, relaxed": -0.8}, "formation_energy_eV": {"r²SCAN": 3.72, "HSE06": 3.45, "DD-PBE0": 3.47, "HISS": 3.81, "HSE06, relaxed": 3.44}}], "level_(+2/0)_from_the_conduction_edge_eV": {"r²SCAN": 0.55, "HSE06": 0.43, "DD-PBE0": 0.16, "HISS": 0.12, "HSE06, relaxed": 0.4}, "that_level_with_the_lower_forms_one_hop_away_eV": {"r²SCAN": 1.0, "HSE06": 0.81, "DD-PBE0": 0.55, "HISS": 0.48, "HSE06, relaxed": 0.79}, "stable_charge_at_the_conduction_edge,_before_any_hop": {"r²SCAN": "+2", "HSE06": "+2", "DD-PBE0": "+2", "HISS": "+2", "HSE06, relaxed": "+2"}, "those_methods_agree_on_it": true, "notes": ["At charge 0, in r²SCAN, the highest filled level lies over the conduction edge or within 0.3 eV of it, so in a larger cell the band may take its electrons.", "At charge 0, r²SCAN's search found a way under 0.2 eV high on which it gives electrons to the conduction band.", "At charge 0, the first starts gave no form, so further ones moved metals or an O by 1 to 3 Å, and how fast this one arises is unknown.", "At charge 0, a start in which the vacancy went to another site lay 1.1 eV lower in the search."], "note_on_the_runs": "A run of rough relaxations has up to four, with the time of all and the steps of the longest.", "run_times": ["rough r²SCAN relaxations of a search, in our DFT code, 27 runs (179 to 180 atoms): 66 to 852 s each on 8 vCPUs (AMD EPYC, Intel Xeon).", "relaxations with a learned potential, and not DFT, 2 runs (179 atoms): 7 to 8 s each on one shared H100.", "rough r²SCAN relaxations of a search, in our DFT code, 18 runs (179 to 180 atoms): 97 to 1,961 s each on 4 vCPUs (AMD EPYC, Intel Xeon).", "r²SCAN relaxation and single point, in our DFT code, 2 runs (179 atoms): 311 to 682 s each on 8 vCPUs (AMD EPYC, Intel Xeon).", "single points in HSE06, DD-PBE0, HISS, with the search for lower states, in our DFT code, 2 runs (179 to 180 atoms): 46 to 48 s each on one H200.", "HSE06 relaxation and single point, in our DFT code, 2 runs (179 to 180 atoms): 25 to 26 s each on one H200.", "single points in HSE06, DD-PBE0, HISS, with the search for lower states, in our DFT code (179 atoms): 60 s on one H100.", "HSE06 relaxation and single point, in our DFT code (179 atoms): 34 s on one H100.", "the molecule O₂ in each method, in our DFT code (2 atoms): 53 s on one H200.", "r²SCAN force constants by finite differences, in our DFT code (180 atoms): 461 s on 8 vCPUs (AMD EPYC).", "r²SCAN relaxation and single point, in our DFT code (180 atoms): 14 s on one H200.", "single points in r²SCAN, HSE06, DD-PBE0, HISS, with the search for lower states, in our DFT code (180 atoms): 130 s on one H200.", "single points in HSE06, with the search for lower states, in our DFT code (180 atoms): 45 s on one H200."]}